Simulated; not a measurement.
{"formula": "Ba11(CN2)2N6", "space_group": "P4_2/mnm", "property": "electric field gradients and quadrupole couplings", "method": {"name": "r²SCAN", "program": "dft", "known_error": "In our tests on 74 crystals, 83 quadrupole couplings of various elements lay typically 10% from the measured ones, and within 25% four times in five, though small ones can be far off."}, "notes": ["The gradients are for atoms at rest. Vzz is the tensor's principal value of largest size. A coupling is the size of eQVzz/h, for the isotope's tabulated quadrupole moment Q (Stone, IAEA, INDC(NDS)-0833, 2021). A site's number counts its element's sites in the structure's order."], "caution": "Some of these results are doubtful; see the notes after them.", "values": {"sites": {"Ba1": {"Vzz_1e21_V_per_m2": 9.48, "asymmetry": 0.64, "isotope": "137Ba", "quadrupole_coupling_size_MHz": 54.1, "highest_NQR_line_MHz": 28.8}, "Ba2": {"Vzz_1e21_V_per_m2": 9.16, "asymmetry": 0.31, "isotope": "137Ba", "quadrupole_coupling_size_MHz": 52.3, "highest_NQR_line_MHz": 26.6}, "Ba3": {"Vzz_1e21_V_per_m2": 14.8, "asymmetry": 0.96, "isotope": "137Ba", "quadrupole_coupling_size_MHz": 84.7, "highest_NQR_line_MHz": 48.5}, "Ba4": {"Vzz_1e21_V_per_m2": 12.9, "asymmetry": 0.22, "isotope": "137Ba", "quadrupole_coupling_size_MHz": 73.5, "highest_NQR_line_MHz": 37.0}, "C": {"Vzz_1e21_V_per_m2": -3.86, "asymmetry": 0.02}, "N1": {"Vzz_1e21_V_per_m2": 1.36, "asymmetry": 0.28, "Vzz_axis": "at right angles to c (towards a neighbouring C)", "isotope": "14N", "quadrupole_coupling_size_MHz": 0.674, "highest_NQR_line_MHz": 0.552}, "N2": {"Vzz_1e21_V_per_m2": 0.43, "asymmetry": 0.61, "Vzz_axis": "at right angles to c (towards a neighbouring C)", "isotope": "14N", "quadrupole_coupling_size_MHz": 0.211, "highest_NQR_line_MHz": 0.19}, "N3": {"Vzz_1e21_V_per_m2": 0.74, "asymmetry": 0.08, "Vzz_axis": "at right angles to c", "isotope": "14N", "quadrupole_coupling_size_MHz": 0.367, "highest_NQR_line_MHz": 0.282}, "N4": {"Vzz_1e21_V_per_m2": 2.38, "asymmetry": 0.46, "Vzz_axis": "at right angles to c", "isotope": "14N", "quadrupole_coupling_size_MHz": 1.18, "highest_NQR_line_MHz": 1.02}}}, "structure": {"cell": {"a": 16.278, "c": 4.1}, "sites": [["Ba", "2a", 0, 0, 0], ["Ba", "4f", 0.175, 0.175, 0], ["Ba", "8i", 0.1184, 0.617, 0], ["Ba", "8i", 0.2914, 0.4812, 0], ["C", "4g", 0.1778, 0.8222, 0], ["N", "4g", 0.124, 0.876, 0], ["N", "4g", 0.2313, 0.7687, 0], ["N", "4g", 0.4039, 0.5961, 0], ["N", "8i", 0.0342, 0.3135, 0]], "relaxed_in": "r²SCAN", "starting_structure": "a calculated one from the Materials Project"}, "ground_state": {"method": "r²SCAN", "program": "dft", "energy_above_hull_meV_per_atom": 29, "magnetic_order": "none"}, "notes_on_the_results": {"notes": ["By Löwdin's projections, N1's p orbital along the axis of Vzz holds 1.32 electrons, and the two across it 1.39 each on average; N3's p orbital along the axis of Vzz holds 1.38 electrons, and the two across it 1.38 each on average; N4's p orbital along the axis of Vzz holds 1.33 electrons, and the two across it 1.41 each on average. These counts move charge from anions to cations, so they compare only between sites with like neighbours, and to about 0.03 electron. In our tests an imbalance of under 0.2 electron followed the gradient poorly.", "Where the asymmetry is near 1, Vzz's sign and axis say little.", "The remaining notes are on the crystal's structure and ground state.", "At its size, the gap in r²SCAN is typically 20 to 40% too narrow, by our tests, and can be under half the real one."]}, "run_times": {"this_property": ["r²SCAN single point with electric field gradients (46 atoms, 40 k-points): 25 s on 16 vCPUs (Intel Xeon).", "r²SCAN single point (46 atoms, 40 k-points): 37 s on 16 vCPUs (AMD EPYC).", "Together these used 17 vCPU-minutes."]}}